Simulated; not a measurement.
{"step": "NiCp2* → Ni(Cp)* + (Cp)*", "abbreviations": {"Cp": "cyclopentadienyl, C5H5"}, "face": "NiSi(010)", "about": "Part of a network of reactions for the thermal atomic layer deposition of NiSi on itself. The slab was cut from the crystal at rev-vdW-DF2's lattice (a = 5.156, b = 3.364, c = 5.600 Å), and is 6.7 Å thick, with its lowest 40% of atoms held and Ni and Si outermost. In rev-vdW-DF2 its surface energy is 16% above that of the lowest face that was tried, (111), at chemical potentials midway between those of the film's equilibria with its two neighbouring solids. In rev-vdW-DF2's tests of this slab with Cl, CO and an adatom, a finer k-mesh than the energies' moved an energy of adsorption by up to 0.01 eV (0.9%), a wider cell (where the site was the same) by 0.05 eV (3.9%), and more held layers by 0.03 eV (2.3%), where the percentages are of those energies' mean size. Large adsorbates in the wide cell also shift the top atoms sideways, by up to 0.5 Å, which those tests don't cover. ", "method": "Plane-wave PAW DFT in our DFT code. rev-vdW-DF2 made the structures and vibrations, from starts that learned potentials proposed, and r²SCAN+rVV10, optB88-vdW and RPBE are single points on those structures. optB88-vdW is close kin to rev-vdW-DF2, so their agreement shows little, and RPBE has no dispersion, so it binds large fragments too weakly. A star marks what is adsorbed. Each fragment is alone in its cell on a clean face, where a film that grows is crowded and rough. Energies are electronic, with no zero-point energy unless they say so. The slab is Ni60Si60, with its lowest 48 atoms held, in a cell of 1.73 nm² by 25 Å, with a dipole correction. Its k-mesh is 2×2 shifted for structures and 3×3 shifted for energies, which are extrapolated from a Gaussian smearing of 0.2 eV. Each energy had a search for lower electronic states. rev-vdW-DF2's also tested for a magnet, and the other methods have spin only where it found one. Wavenumbers are with the slab held still, so by the reduced mass the stretch of a bond to one of its atoms is too low, by up to about half where that atom is much the lighter. Reactants and products are each at their lowest found, and apart, from runs that aren't among those timed here. For a metal complex that any cycle doses, a whole silane, H2, O2, O3 and N2O, that is only among the forms in which it lands from the gas. Free molecules and solids were relaxed in rev-vdW-DF2 too, in cells and meshes of their own, and each method has one cutoff for them and the slab. Atoms count as bonded within 1.22 times the sum of their covalent radii plus 0.1 Å, and hollows of different stacking aren't told apart.", "search": "The learned potential PET-MAD began 32 scans, and refined the lowest. Another learned potential climbed from 32 copies of the lowest tops. DFT tried 2 of the lowest paths, and a lower one may exist. Moves between sites and conformers are taken to be faster than the step. One calculator jumped between all these structures, which is the likely cause of any warning on its trajectory's energy.", "known_errors": ["Against 15 barriers of small molecules on Ru, Rh, Ir and NiAl, derived from measurements (three are those of functionals that match molecular beams, one of them RPBE), the mean absolute error was 0.41 eV (46% of the mean size) in rev-vdW-DF2, 0.50 (55%) in r²SCAN+rVV10, 0.35 (39%) in optB88-vdW and 0.16 (18%) in RPBE. On average rev-vdW-DF2 put the 7 from the gas 0.56 eV (77%) too low, the 5 splittings on the surface 0.29 eV (31%) too low and the 3 recombinations 0.28 eV (22%) too high. In rev-vdW-DF2, 29 differences between them of over 0.2 eV (0.87 on average) were 58% off, and 86% had the right sign. So rev-vdW-DF2 missed our pass mark (0.2 eV and 25%, with differences under 50% off and 85% right in sign). RPBE met it. Trends between faces are barely tested. No measured case had a halogen, a precursor or a large ligand, or was on Mo or a silicide.", "In all 26 whole reactions that were checked against tabulated enthalpies (of metal halides, carbonyls and RuO₄), all four methods put the way from the gaseous precursor to the film too far uphill, by a mean 1.6 to 1.9 eV a molecule (47% to 57% of the mean size). Their spread doesn't show this error, and how it's shared among the steps is unknown.", "A random 162 steps were searched again on PET-MAD alone, about three times as hard and from another seed. In rev-vdW-DF2 its top was over 0.1 eV lower (about 14% of a typical barrier) in 24, and that much higher in 11. Only 10 of the lower ones were converged saddles that lead to the products, and those were at most 0.5 eV lower.", "As a test of the program alone, VASP made r²SCAN+rVV10 single points on the same structures for 1099 steps of smaller fragments without spin. Its barriers differed from our DFT code's by a mean 0.004 eV (0.6% of their mean size), and by at most 0.03."], "outcome": "On the lowest proposed path DFT couldn't converge this step's saddle, so the barrier is only an estimate, which may be too high or too low. The top is no stationary point: DFT relaxed it with its reacting coordinates held where PET-MAD's path was highest, and with springs on any other bond within the adsorbate that was about to part. Its distances from the slab were held too, as a first relaxation slid away from that point or was otherwise unsound. ", "reaction_energy_eV": {"rev-vdW-DF2": -2.62, "r²SCAN+rVV10": -2.95, "optB88-vdW": -2.41, "RPBE": -1.64, "range": "1.31 eV, 54% of their mean size (0.54 eV without RPBE)", "signs": "agree"}, "in_rev-vdW-DF2": {"apart": {"NiCp2*": "C to 1 Si (×2)", "Ni(Cp)*": "Ni to 3 Ni and 3 Si; C to 1 Ni (×2); C to 1 Si", "(Cp)*": "C to 1 Si (×3); C to 1 Ni (×2)"}, "at_the_top": {"bonds_to_the_slab_Å": {"C12–Ni(s)": [2.27], "C14–Si(s)": [1.9], "C18–Si(s)": [2.01], "C20–Ni(s)": [2.32]}, "own_bonds_Å": {"Ni1–C2": 2.12, "Ni1–C4": 2.1, "C2–C4": 1.43, "Ni1–C6": 2.08, "C4–C6": 1.44, "Ni1–C8": 2.11, "C6–C8": 1.44, "Ni1–C10": 2.14, "C2–C10": 1.43, "C8–C10": 1.42, "Ni1–C14": 2.11, "C12–C14": 1.5, "Ni1–H15": 1.66, "C14–H15": 1.2, "Ni1–C16": 1.97, "C14–C16": 1.49, "C16–C18": 1.47, "C12–C20": 1.39, "C18–C20": 1.49}, "bader_charge_e": -0.96, "bader_charges_e": {"Ni1": 0.52, "C2": -0.11, "C4": -0.11, "C6": -0.12, "C8": -0.09, "C10": -0.1, "C12": -0.09, "C14": -0.67, "C16": -0.16, "C18": -0.47, "C20": -0.1}, "work_function_eV": {"clean": 5.02, "with_it": 4.25}, "d_band_centre_of_the_bonded_atoms_when_clean_eV": -1.77, "largest_move_of_a_slab_atom_Å": 0.26, "wavenumbers_cm-1": "44 53 57 84 92 112 150 221 246 267 277 297 337 356 454 558 570 585 617 704 734 761 776 779 787 797 810 813 823 840 868 869 877 921 959 987 992 1019 1036 1038 1059 1080 1102 1209 1242 1242 1295 1313 1317 1367 1398 1404 1441 2057 2825 3044 3107 3120 3126 3131 3140 3145 3153"}}, "notes": ["NiCp2* is taken as it lands from the gas, with no full bond from its Ni to the slab. A form with one may be much lower, and may be the one in which it lands on another face.", "Whatever has over nine atoms other than H is in a wider cell than the rest. Each energy is taken against its own cell's clean slab."], "run_times": ["a search for a fragment's poses with the learned potential PET-MAD (141 atoms): 1,232 s on 16 vCPUs (AMD EPYC).", "a search for a step's saddles with the learned potential PET-MAD (141 atoms): 2,367 s on 16 vCPUs (AMD EPYC).", "rev-vdW-DF2 search for a saddle and its ends in our DFT code, with the learned potential PET-MAD choosing the steps (141 atoms): 19,052 s on 16 vCPUs (AMD EPYC).", "rev-vdW-DF2 relaxation of a slab in our DFT code (120 atoms): 128 s on 16 vCPUs (Intel Xeon).", "rev-vdW-DF2 single point on a slab in our DFT code, with a search for lower electronic states, 2 runs (120 atoms): 95 to 746 s each on 16 vCPUs (Intel Xeon).", "r²SCAN+rVV10 single point on a slab in our DFT code, with a search for lower electronic states, 2 runs (120 to 141 atoms): 290 to 472 s each on 16 vCPUs (AMD EPYC, Intel Xeon).", "optB88-vdW single point on a slab in our DFT code, with a search for lower electronic states, 2 runs (120 to 141 atoms): 124 to 219 s each on 16 vCPUs (AMD EPYC, Intel Xeon).", "RPBE single point on a slab in our DFT code, with a search for lower electronic states, 2 runs (120 to 141 atoms): 119 to 141 s each on 16 vCPUs (Intel Xeon).", "searches for saddles and their ends with a learned potential, and not DFT (141 atoms): 48 s on one shared H100.", "rev-vdW-DF2 relaxation of a held top in our DFT code, with the learned potential PET-MAD choosing the steps (141 atoms): 591 s on 16 vCPUs (Intel Xeon).", "rev-vdW-DF2 single point on a slab in our DFT code, with a search for lower electronic states (141 atoms): 426 s on 32 vCPUs (Intel Xeon).", "rev-vdW-DF2 force constants of an adsorbate by finite differences in our DFT code, 4 runs (141 atoms): 1,874 to 4,846 s each on 16 vCPUs (Intel Xeon)."]}